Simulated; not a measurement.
{"formula": "Li4AlCr3O8", "space_group": "P2/m", "property": "band gap", "method": {"name": "HSE06, without phonons or spin–orbit coupling", "program": "dft", "known_error": "In our tests on 44 magnetic insulators of 3d metals, HSE06 missed the measured gap, mostly an edge of absorption, by 0.7 eV on average, and was usually too wide."}, "notes": ["Excitations within a partly filled d shell can absorb light far below this gap.", "The remaining notes are on the crystal's structure and ground state.", "r²SCAN+U can choose the wrong magnetic order, or give one to a crystal that really has none."], "values": {"band_gap_eV": 5.16, "gap_type": null, "least_direct_gap_eV": null, "sizes_of_the_largest_moments_within_atomic_spheres_μB": {"Cr": 2.44}}, "structure": {"cell": {"a": 4.974, "b": 5.764, "c": 5.053, "beta": 109.14}, "sites": [["Li", "1a", 0, 0, 0], ["Li", "1b", 0, 0.5, 0], ["Li", "2j", 0.5, 0.2469, 0], ["Al", "1g", 0.5, 0, 0.5], ["Cr", "1h", 0.5, 0.5, 0.5], ["Cr", "2k", 0, 0.2475, 0.5], ["O", "2m", 0.2536, 0, 0.7217], ["O", "2n", 0.2396, 0.5, 0.7287], ["O", "4o", 0.2651, 0.241, 0.2778]], "relaxed_in": "r²SCAN+U (U = 1 eV on Cr)", "starting_structure": "a calculated one from the Materials Project"}, "ground_state": {"method": "r²SCAN+U", "program": "dft", "energy_above_hull_meV_per_atom": 2, "band_gap_eV": 3.64, "magnetic_order": "antiferromagnetic"}, "notes_on_the_results": {"notes": ["Whether the gap is direct is left open, since the calculated cell, of 32 atoms, is nearly 8 copies of a smaller one, whose bands it folds together."]}, "run_times": {"this_property": ["HSE06 single point with band energies (32 atoms, 24 k-points, bands at 8 k-points, spin-polarised): 39 s on 16 vCPUs (AMD EPYC)."]}}